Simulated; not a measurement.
{"formula": "Y6Sb3As2Se", "space_group": "C2/m", "property": "electric field gradients and quadrupole couplings", "method": {"name": "r²SCAN+rVV10", "program": "dft", "known_error": "In our tests on 74 crystals, 83 quadrupole couplings of various elements lay typically 10% from the measured ones, and within 25% four times in five, though small ones can be far off."}, "notes": ["The gradients are for atoms at rest. Vzz is the tensor's principal value of largest size. A coupling is the size of eQVzz/h, for the isotope's tabulated quadrupole moment Q (Stone, IAEA, INDC(NDS)-0833, 2021). A site's number counts its element's sites in the structure's order.", "Spin–orbit coupling is left out, which can move the gradients at and beside Sb. In our tests it moved some heavy elements' by next to nothing, and Bi's in Bi₂Se₃ by over half."], "values": {"sites": {"Y1": {"Vzz_1e21_V_per_m2": 3.33, "asymmetry": 0.03}, "Y2": {"Vzz_1e21_V_per_m2": 0.28, "asymmetry": 0.08}, "Y3": {"Vzz_1e21_V_per_m2": -3.35, "asymmetry": 0.18}, "Sb1": {"Vzz_1e21_V_per_m2": -1.71, "asymmetry": 0.72, "isotope": "121Sb", "quadrupole_coupling_size_MHz": 22.5, "highest_NQR_line_MHz": 6.24}, "Sb2": {"Vzz_1e21_V_per_m2": 1.41, "asymmetry": 0.68, "isotope": "121Sb", "quadrupole_coupling_size_MHz": 18.4, "highest_NQR_line_MHz": 5.15}, "As": {"Vzz_1e21_V_per_m2": -1.21, "asymmetry": 0.39, "Vzz_axis": "at 55° to its shortest bond (to Y)", "isotope": "75As", "quadrupole_coupling_size_MHz": 9.12, "highest_NQR_line_MHz": 4.68}, "Se": {"Vzz_1e21_V_per_m2": -2.4, "asymmetry": 0.44}}}, "structure": {"cell": {"a": 18.47, "b": 4.225, "c": 8.476, "beta": 103.46}, "sites": [["Y", "4i", 0.1666, 0, 0.5951], ["Y", "4i", 0.1708, 0, 0.0742], ["Y", "4i", 0.4951, 0, 0.2514], ["Sb", "2a", 0, 0, 0], ["Sb", "4i", 0.3354, 0, 0.6665], ["As", "4i", 0.3336, 0, 0.1679], ["Se", "2c", 0, 0, 0.5]], "relaxed_in": "r²SCAN+rVV10", "starting_structure": "a calculated one from the Alexandria database"}, "ground_state": {"method": "r²SCAN+rVV10", "program": "dft", "energy_above_hull_meV_per_atom": 24, "magnetic_order": "none"}, "notes_on_the_results": {"notes": ["By Löwdin's projections, As's p orbital along the axis of Vzz holds 1.37 electrons, and the two across it 1.36 each on average. These counts move charge from anions to cations, so they compare only between sites with like neighbours, and to about 0.03 electron. In our tests an imbalance of under 0.2 electron followed the gradient poorly.", "At Y1, Y2, Y3, Sb1, Sb2 and Se, a coarser mesh of k-points may change the gradient by up to a quarter, or by 0.04 × 10²¹ V/m² where it is small."]}, "run_times": {"this_property": ["r²SCAN+rVV10 single point with electric field gradients, 2 runs (12 atoms): 18 s (288 k-points) and 33 s (600 k-points) on 16 vCPUs (AMD EPYC).", "r²SCAN+rVV10 single point (12 atoms, 288 k-points): 25 s on 16 vCPUs (AMD EPYC).", "Together these used 20 vCPU-minutes."]}}